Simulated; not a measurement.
{"subject": "Segregation of S in place of Al to the coincidence interface of IrAl(110) with O-terminated α-quartz SiO2(0001)", "series": ["Guests in place of Al at the coincidence interface of IrAl(110) with O-terminated α-quartz SiO2(0001), in which the guest changes", "S in place of Al at the interfaces of IrAl (CsCl type), in which the other material or the faces that meet changes"], "method": "Plane-wave PAW r²SCAN, at a cutoff of 570 eV, with no spin–orbit coupling, zero-point energy or entropy. The periodic cell has 228 sites and one guest for every 1.27 nm² of the interface, 8.5 Å from its images. Its size is fixed, and its second interface, whose atoms are held, is 12.9 Å away across the IrAl. The learned potential PET-MAD proposed forms at the interface from 68 starts. r²SCAN relaxed 8 of those forms, mostly the likeliest to be lowest. The perfect crystal, in a cell of 128 sites, was searched likewise. Throughout, the perfect crystal included, the guest replaces one Al atom. It may prefer another sort of site, which isn't compared here. A guest beside a vacancy wasn't tried, and a large one may lie lower there. Nor was it tried on the sites of the SiO2 or inside that, where it may lie lower. Relaxations ran to 0.015 eV/Å, looser than the program's default, on 3 k-points with a Gaussian smearing of 0.25 eV. Each energy is a single point on 19 k-points, at a smearing of 0.15 eV, with a search for lower electronic states, extrapolated to no smearing. In those the program solves a few k-points and interpolates to the rest, which isn't its default, and the search's trials take a coarser mesh. The other cells' meshes are about as dense. The other methods are such single points on r²SCAN's lowest structures, scaled to their own volume of IrAl: PBEsol (510 eV, lengths × 0.9984) and RPBE (510 eV, lengths × 1.0128). Neighbours are an element's atoms up to 1.25 times as far as its nearest. A segregation energy is a form's energy less that of the guest's lowest form in the perfect crystal, so a negative one means that the interface binds it. The perfect crystal's lowest form was also relaxed in r²SCAN in a cell of 432 sites. That changes its lowest energy by -0.26 eV in r²SCAN, and the segregation energies count from there. PBEsol and RPBE take r²SCAN's change. Whether the guest would dissolve or precipitate isn't tested.", "known_errors": "In our tests on 6 cases at interfaces, twice the area moved the lowest segregation energy by 0.04 eV on average (8% of the mean size, and at most 0.11 eV), and the change in the work of separation by 0.07 eV on average (8% of the mean size, and at most 0.18 eV). Harder searches on other potentials found a form over 0.05 eV lower, in the bulk or at the interface, in none of 20 random cases, and on the faces in 4 of 20. None of those tests had a compound wire or SiO2. Perfect IrAl is barely stable against vacancies, and in r²SCAN slightly unstable. ", "lab_check": "Too few measurements could be compared to pass or fail our segregation energies at interfaces. Against the only one, a loosely measured enthalpy at Al's interface with Al₂O₃, r²SCAN bound the guest too weakly, by 57% of the measured size.", "clean_interface": {"method": "r²SCAN", "surface_cells_of_wire_and_partner": [10, 6], "angle_between_their_shortest_lattice_vectors_deg": 0.0, "wire_strain_percent": 0, "partner_principal_strains_percent": [1.4, -0.6], "wire_thickness_A": 12.9, "partner_thickness_A": 11.5, "wire_atoms_in_a_full_layer": 20, "wire_atoms_added_at_the_interface": 6, "wires_outer_layers": [{"atoms": 6, "spacing_from_the_partners_first_layer_A": 0.51}, {"atoms": 20, "spacing_from_the_partners_first_layer_A": 2.4}], "pairs_across_the_interface": {"Al-O": {"shortest_A": 1.7, "within_2.24_A": {"pairs_per_nm2": 14.2, "mean_A": 1.84}}, "Al-Si": {"shortest_A": 3.0}, "Ir-O": {"shortest_A": 3.05}, "Ir-Si": {"shortest_A": 4.02}}, "work_of_separation_J_m2": 6.38, "parted_face": "The faces keep the interface's own arrangement or number of atoms, so they aren't both perfect.", "work_of_adhesion_against_a_perfect_face_J_m2": 5.23, "work_of_parting_one_layer_within_the_wire_J_m2": 3.75, "bonds_that_the_partners_bare_face_formed_A": {"O-O": [1.61, 1.61, 1.61, 1.61, 1.62, 1.62]}, "partner": "Every layer of it has distorted, by 0.19 to 1.0 Å.", "found_by": "learned potentials' searches over translations and the number of the wire's formula units, with the lowest forms relaxed in r²SCAN. The orientation and termination were chosen, and the interface was kept sharp.", "antisites": "The clean interface already has Ir on sites of the crystal's Al (1.3 to 1.4 Å from the plane). Sites here are named by their atoms in the clean cell. So a guest or vacancy in such an atom's place is really on the other sublattice, and its binding includes that antisite's removal, while the other element in its place restores the crystal's order."}, "doubts": ["Some of these results are doubtful; see the notes after them."], "in_the_perfect_crystal": [{"form": "in place of Al", "r²SCAN": {"site_without_the_guest": {"neighbours": "8 Ir at a mean 2.59 Å and 6 Al at a mean 2.99 Å", "Voronoi_volume_A3": 13.4}, "guest_off_that_site_A": 0.44, "guest_to_neighbours_A": {"Ir": [2.38, 2.38, 2.38, 2.39, 2.91, 2.92, 2.92, 2.92], "Al": [2.63, 3.05, 3.05, 3.05, 3.05]}, "guest_Voronoi_volume_A3": 13.6, "largest_move_of_the_host_A": 0.08, "guest_Bader_charge_e": -0.39}}], "at_the_interface": [{"form": "off its site, on the plane, with one Al site left empty 2.8 Å away", "such_places_per_nm2": 0.79, "r²SCAN": {"site_without_the_guest": {"neighbours": "1 O at a mean 1.91 Å and 7 Ir at a mean 2.84 Å", "Voronoi_volume_A3": 15.5}, "guest_off_that_site_A": 2.76, "guest_to_neighbours_A": {"Ir": [2.21, 2.25, 2.27], "O": [2.89, 3.14, 3.2, 3.22, 3.26]}, "guest_Voronoi_volume_A3": 17.8, "largest_move_of_the_host_A": 0.39, "guest_Bader_charge_e": -0.2, "segregation_energy_eV": -3.15}}, {"form": "off its site, on the plane, with one Al site left empty 3.2 Å away", "such_places_per_nm2": 0.79, "r²SCAN": {"site_without_the_guest": {"neighbours": "2 O at a mean 1.75 Å", "Voronoi_volume_A3": 14.9}, "guest_off_that_site_A": 3.18, "guest_to_neighbours_A": {"Ir": [2.19, 2.28, 2.33], "O": [2.91, 3.05, 3.16, 3.23, 3.23], "Al": [2.98, 3.28, 3.34, 3.44, 3.64]}, "guest_Voronoi_volume_A3": 17.7, "largest_move_of_the_host_A": 1.04, "guest_Bader_charge_e": -0.2, "segregation_energy_eV": -2.96}}, {"form": "off its site, on the plane, with one Al site left empty 2.5 Å away", "such_places_per_nm2": 0.79, "r²SCAN": {"site_without_the_guest": {"neighbours": "1 O at a mean 1.89 Å and 5 Ir at a mean 2.73 Å", "Voronoi_volume_A3": 16.0}, "guest_off_that_site_A": 2.55, "guest_to_neighbours_A": {"Ir": [2.26, 2.26, 2.31], "Al": [2.75, 3.21], "O": [3.07, 3.08, 3.19, 3.31, 3.49, 3.59, 3.6]}, "guest_Voronoi_volume_A3": 17.5, "largest_move_of_the_host_A": 0.43, "guest_Bader_charge_e": -0.33, "segregation_energy_eV": -2.93}}, {"form": "in place of Al, 0.8 Å from the plane (the roomiest site)", "such_places_per_nm2": 0.79, "r²SCAN": {"site_without_the_guest": {"neighbours": "6 Ir at a mean 2.60 Å and 5 Al at a mean 3.03 Å", "Voronoi_volume_A3": 17.4}, "guest_off_that_site_A": 1.08, "guest_to_neighbours_A": {"Ir": [2.29, 2.31], "Al": [2.7, 2.87, 3.3], "O": [2.94, 3.36]}, "guest_Voronoi_volume_A3": 20.6, "largest_move_of_the_host_A": 0.38, "guest_Bader_charge_e": -0.55, "segregation_energy_eV": -2.92}}, {"form": "in place of Al, 0.4 Å from the plane", "such_places_per_nm2": 0.79, "r²SCAN": {"site_without_the_guest": {"neighbours": "1 O at a mean 1.89 Å and 6 Ir at a mean 2.76 Å", "Voronoi_volume_A3": 15.9}, "guest_off_that_site_A": 1.11, "guest_to_neighbours_A": {"Ir": [2.19, 2.36, 2.37], "O": [2.8, 3.26]}, "guest_Voronoi_volume_A3": 19.9, "largest_move_of_the_host_A": 0.91, "guest_Bader_charge_e": -0.3, "segregation_energy_eV": -2.78}}, {"form": "in place of Al, 0.8 Å from the plane", "such_places_per_nm2": 0.79, "r²SCAN": {"site_without_the_guest": {"neighbours": "6 Ir at a mean 2.61 Å, 5 Al at a mean 2.99 Å and 3 O at a mean 3.65 Å", "Voronoi_volume_A3": 17.2}, "guest_off_that_site_A": 0.97, "guest_to_neighbours_A": {"Ir": [2.27, 2.39, 2.7], "Al": [2.81, 2.95, 3.25, 3.35], "O": [3.09, 3.24, 3.42, 3.8]}, "guest_Voronoi_volume_A3": 19.4, "largest_move_of_the_host_A": 0.34, "guest_Bader_charge_e": -0.47, "segregation_energy_eV": -2.78}}, {"form": "in place of Al, 0.7 Å from the plane, towards the SiO2 (the tightest site)", "such_places_per_nm2": 0.79, "r²SCAN": {"site_without_the_guest": {"neighbours": "3 O at a mean 1.92 Å", "Voronoi_volume_A3": 12.3}, "guest_off_that_site_A": 0.47, "guest_to_neighbours_A": {"O": [1.67], "Ir": [2.24, 2.27]}, "guest_Voronoi_volume_A3": 14.2, "largest_move_of_the_host_A": 0.79, "guest_Bader_charge_e": 0.51, "segregation_energy_eV": -0.92}}], "lowest_form": {"segregation_energy_eV": {"r²SCAN": -3.15, "PBEsol": -2.36, "RPBE": -2.58}, "agreement": "The methods agree on the sign. In r²SCAN, PBEsol and RPBE the interface binds the guest. They span 0.79 eV, or 25% of the largest."}, "cohesion": {"method": "The cell is parted between its two materials by 13 Å of vacuum, with a dipole correction, and relaxed. The change in the work of separation is the guest's energy on the faces less that in its lowest form at the interface (Rice and Wang's measure), so a positive one strengthens it and a negative one embrittles it. This is ideal brittle parting, with no plasticity, and it matters only as far as the guest gathers there. r²SCAN relaxed 4 of the potential's forms on the faces. The two materials stay joined at the cell's second interface.", "lab_check": "This sort missed its lab check, of the sign of a guest's effect on adhesion. With the guest in the lowest form that counted on either face, r²SCAN (in some cases r²SCAN+rVV10) had the right sign in 12 of 13 cases where it lowers a measured adhesion, and in 6 of 11 where it raises one (3 of 11 before we found values on oxides' faces unsound, and stopped counting them). With the guest kept on the wire's face those were 9 of 13 and 9 of 11. Most of the measurements are loose, and a bare face can be far more reactive than a real one.", "doubts": ["The bare oxygen-rich face is far more reactive than a real one, and the lowest way of pairing its oxygens wasn't searched for.", "Some of these results are doubtful; see the notes after them."], "with_the_guest_on_the_face_of_the_wire": {"form": "0.3 Å beneath the outermost plane of the face of IrAl, though open to the vacuum, with one Al site left empty 1.8 Å away", "r²SCAN": {"site_without_the_guest": {"neighbours": "2 Ir at a mean 2.40 Å and 2 Al at a mean 2.83 Å"}, "guest_off_that_site_A": 1.82, "guest_to_neighbours_A": {"Ir": [2.31, 2.32], "Al": [2.34]}, "largest_move_of_the_host_A": 0.22, "guest_Bader_charge_e": -0.74, "change_in_work_function_eV": 0.16, "segregation_energy_eV": -6.2}, "change_in_work_of_separation_eV_per_guest": {"r²SCAN": -3.05, "PBEsol": -3.15, "RPBE": -2.94}, "at_this_coverage": {"r²SCAN": {"J_m2": -0.39, "percent_of_the_clean_work": -6.0}}, "agreement": "The methods agree on the sign. In r²SCAN, PBEsol and RPBE it lowers the work of this parting, which may not be the easiest. They span 0.21 eV, or 7% of the largest."}, "with_the_guest_on_the_face_of_the_other_material": "No value is given. That parting may be the easier one.", "notes_on_the_results": {"doubts": ["The clean IrAl parts more easily within itself, so this isn't where the joint would break, and its own atoms may also gain by staying on the other face.", "So its faces are metastable, and the value of a guest that disturbs them is unsure by up to about 1.8 eV."]}}, "structure": {"about": "The lowest form at the interface, relaxed in r²SCAN, in Å, from the guest outwards. The interface is normal to z.", "cell": [[0.0, 8.467, 0.0], [-14.968, 0.0, 0.0], [-0.551, -0.964, 24.381]], "atoms": "S 0.00 0.00 0.00; Ir -0.07 -1.85 -1.22; Ir 1.49 0.49 -1.62; Ir -1.51 0.53 -1.61; O -1.64 1.30 1.98; Al -2.84 1.10 0.75; O -2.87 -0.86 0.94; O 1.32 -0.55 2.86; O 0.11 3.05 1.04; O 2.90 -1.23 0.85; Al -2.90 -1.55 -0.82; Al 3.39 0.45 0.46; Si -0.58 2.44 2.36; Al 2.93 -1.72 -1.04; Si 2.14 -1.79 2.23; Al -0.04 0.54 -3.66; O 1.20 -3.00 1.82; O 0.54 1.88 3.40; Al 0.58 -3.88 0.47; Al 2.96 2.61 -1.52; Si 1.14 0.53 4.05; Ir -1.53 -1.60 -3.62; Ir 1.44 -1.60 -3.66; Si -3.10 -1.79 2.32; O -1.82 -2.22 3.24; Ir -3.25 2.56 -1.31; Ir -1.77 -3.75 -1.55; O 3.79 1.38 1.82; Ir 1.62 -3.77 -1.72; Ir -1.60 2.60 -3.64; Ir 1.50 2.59 -3.70; Ir 4.43 0.48 -1.68; Al 2.97 0.48 -3.71; Al -3.10 0.48 -3.63; Ir -4.64 0.26 -1.54; O -1.39 3.66 3.08; O -4.00 2.53 1.62; O 3.30 -2.21 3.28; O -3.99 -0.77 3.22; O 0.13 -0.04 5.18; Al -0.10 -3.79 -3.55; O -3.78 -3.14 1.78; O 2.58 0.79 4.73; Al -3.78 4.03 0.63; O -2.45 0.51 4.97; Si -1.36 -3.56 4.07; O 0.11 -3.33 4.69; Si 4.85 2.52 2.20; Al -0.05 -1.64 -5.71; Si -3.94 0.29 4.44; Ir -1.54 0.47 -5.77; Ir 1.44 0.48 -5.81; Ir 4.44 -1.63 -3.74; Al -3.07 -3.72 -3.63; Ir 4.47 -3.73 -1.64; Ir -4.62 -3.59 -1.60; Ir -4.56 -1.63 -3.67; Al 2.99 -3.74 -3.75; Si -1.24 0.21 6.00; O 4.08 3.84 2.72; Al -0.06 2.61 -5.71; O -4.54 1.73 4.01; Al 5.90 -1.60 -1.56; Si -5.24 2.31 2.68; Ir 4.47 2.60 -3.73; Al -6.34 0.61 0.44; Ir -4.59 2.62 -3.74; O 5.72 2.97 0.85; Si 3.78 -3.60 3.94; Al 5.99 2.43 -1.02; Al -6.26 -1.77 -0.82; Ir -5.91 2.59 -1.28; Al -3.04 -1.63 -5.69; Al 2.92 -1.64 -5.77; O -6.25 1.29 2.01; O -6.60 -1.19 0.95; Si 3.74 0.25 5.71; O 2.62 -4.18 4.91; Al 2.94 2.60 -5.76; Al -3.02 2.60 -5.72; O -2.36 -3.93 5.30; Si 1.23 -3.91 5.70; Al 5.95 0.50 -3.72; Ir -1.54 -3.74 -5.75; Ir 1.43 -3.75 -5.79; Al -6.03 0.48 -3.66; O 5.89 2.04 3.34; Al 5.97 -3.77 0.37; O 6.55 -0.42 2.75; O -1.64 -1.11 6.84; O 5.14 0.08 4.93; O 6.35 -2.78 1.69; O 0.78 3.15 6.37; O -1.11 1.47 7.01; O 3.37 -1.20 6.33; Ir 4.44 0.48 -5.83; Ir -4.54 0.48 -5.80; O -4.92 -0.23 5.61; Si 6.32 0.62 3.97; O 1.43 -2.84 6.89; Ir 7.43 0.44 -1.69; O -6.00 3.69 3.01; O -4.86 -3.36 4.91; O 5.13 -3.36 4.79; O -6.66 -2.26 3.40; Si 7.39 -1.68 2.20; Al -0.04 0.49 -7.91; Al 5.96 -3.77 -3.64; Al -6.05 -3.73 -3.68; Si -0.08 2.57 7.60; O 3.91 1.28 6.94; Si -3.79 -3.84 6.01; Si 2.42 -1.74 7.52; Ir -1.55 -1.62 -7.85; Ir 1.45 -1.65 -7.88; Ir 4.45 -3.76 -5.83; Ir -4.53 -3.76 -5.79; Si -6.23 -3.63 4.12; O 1.62 -0.50 8.15; Ir -1.53 2.60 -7.84; Ir 1.44 2.61 -7.88; Al 5.93 -1.64 -5.77; Ir 7.41 -1.64 -3.71; Al 2.93 0.48 -7.93; Al -6.02 -1.64 -5.74; Al -3.04 0.49 -7.91; Si -2.70 -1.71 7.88; Ir 7.44 -3.80 -1.62; O -3.72 -2.74 7.18; O -4.28 3.24 6.70; Al 5.96 2.60 -5.76; Ir 7.46 2.60 -3.71; Al -0.06 -3.75 -7.91; Al -6.06 2.60 -5.77; O -7.28 0.81 4.82; Si -6.39 0.29 6.05; O 0.85 1.88 8.72; O 5.72 3.08 6.40; O -0.89 3.78 8.29; Ir 4.43 -1.63 -7.89; Ir -4.52 -1.63 -7.85; Al -3.02 -3.74 -7.88; Al 2.95 -3.75 -7.92; O -3.66 -0.56 8.49; Si 4.78 2.47 7.57; Si 6.17 -3.93 5.87; Si 1.00 0.39 9.34; Ir 4.44 2.58 -7.89; Ir -4.53 2.60 -7.85; Ir 7.44 0.47 -5.81; O -6.23 1.48 7.13; O -1.94 -2.44 9.09; O 3.28 -2.40 8.71; O 3.82 3.59 8.18; Si -5.26 2.58 7.79; O -7.12 -0.98 6.71; O -0.38 -0.24 9.82; O -7.34 -4.08 5.20; Al 5.94 0.48 -7.93; O 6.22 -2.95 7.16; Al -6.03 0.49 -7.90; Al -0.06 -1.62 -9.95; Ir -1.55 0.52 -9.96; Ir 1.47 0.48 -9.98; O -4.37 1.88 8.96; Ir 7.43 -3.75 -5.81; Al -0.02 2.57 -10.07; Si -3.93 0.51 9.63; Si -1.52 -3.92 9.56; O 5.99 -0.71 8.56; Al 5.92 -3.74 -7.93; Al -3.02 -1.64 -10.01; Al -6.03 -3.74 -7.91; Al 2.95 -1.65 -10.09; O 5.72 1.90 8.77; Si 7.01 -1.73 7.84; Al -3.05 2.62 -9.93; Si 3.48 -3.85 9.39; Ir -1.53 -3.76 -9.97; Al 2.97 2.60 -10.02; Ir 1.45 -3.76 -10.00; O 1.95 0.47 10.67; Ir 7.43 -1.64 -7.87; Ir 4.43 0.47 -10.01; Ir -4.53 0.48 -9.97; O -2.69 0.46 10.73; Ir 7.43 2.60 -7.87; O -6.23 3.69 8.48; O -2.74 3.71 10.15; Si 5.93 0.53 9.59; O 2.24 -4.36 10.25; O -0.50 -3.75 10.83; Al -0.97 -0.29 11.44; Ir -4.52 -3.73 -9.93; Ir 4.43 -3.75 -9.98; O -6.92 -2.28 8.96; O 4.74 0.28 10.67; Al -6.03 -1.62 -9.94; Al 5.95 -1.65 -10.00; O -5.05 0.06 10.76; Al 5.95 2.61 -9.99; Al -6.02 2.58 -9.97; O 4.74 -3.68 10.43; Ir 1.30 -1.42 -11.96; Ir -1.48 -1.43 -11.95; Si -6.46 -3.67 9.61; O -5.10 -3.51 10.49; Al 2.43 -0.56 12.06; Ir -1.68 2.77 -11.95; Ir 1.56 2.68 -12.02; Ir 7.44 0.49 -9.96; Al -3.68 -0.48 12.18; Ir -4.59 -1.51 -11.94; Al -3.85 -4.51 11.48; Ir 4.55 -1.57 -12.01; Al -0.02 4.60 -12.13; O -7.66 0.63 10.46; Ir 7.43 -3.75 -9.97; Al 2.34 -4.60 11.98; Ir -4.50 2.85 -11.92; Ir 4.57 2.85 -11.97; Al -6.64 -0.32 11.64; Al 5.90 0.53 -12.17; Al 5.63 -4.62 11.65; O -7.57 -4.13 10.76; Al -6.06 -3.71 -12.08; Ir 7.53 -1.39 -11.95; Ir 7.47 2.72 -11.94"}, "notes_on_the_results": {"doubts": ["In r²SCAN, at the interface, the cell without the guest is magnetic, which may be an artefact."]}, "run_times": ["relaxations with the learned potential PET-MAD, which propose the guest's sites, 3 runs (128 to 228 atoms): 57 to 909 s each on 16 vCPUs (AMD EPYC, Intel Xeon).", "r²SCAN relaxation, 3 runs (128 atoms): 80 to 261 s each on 8 vCPUs (AMD EPYC, Intel Xeon).", "r²SCAN single point, with a search for lower electronic states, in the DFT code (128 atoms): 34 s on one H200.", "r²SCAN single point, with a search for lower electronic states, in the DFT code, 2 runs (128 atoms): 322 to 476 s each on 16 vCPUs (AMD EPYC).", "PBEsol stresses of the perfect crystal, for its lattice, in the DFT code (2 atoms): 8 s on 16 vCPUs (AMD EPYC).", "PBEsol single point, with a search for lower electronic states, in the DFT code, 2 runs (128 atoms): 143 to 207 s each on 16 vCPUs (AMD EPYC).", "RPBE stresses of the perfect crystal, for its lattice, in the DFT code (2 atoms): 8 s on 16 vCPUs (AMD EPYC).", "RPBE single point, with a search for lower electronic states, in the DFT code (128 atoms): 135 s on 16 vCPUs (AMD EPYC).", "RPBE single point, with a search for lower electronic states, in the DFT code (128 atoms): 27 s on one H200.", "r²SCAN relaxation, 3 runs (228 to 432 atoms): 25 to 50 s each on one H100.", "r²SCAN relaxation, 17 runs (228 atoms): 261 to 876 s each on 16 vCPUs (AMD EPYC, AMD EPYC 9755, Intel Xeon, Intel Xeon 6975P-C).", "r²SCAN single point, with a search for lower electronic states, in the DFT code, 7 runs (128 to 432 atoms): 61 to 252 s each on one H100.", "r²SCAN single point, with a search for lower electronic states, in the DFT code, 8 runs (228 atoms): 767 to 1,311 s each on 32 vCPUs (AMD EPYC, Intel Xeon).", "PBEsol single point, with a search for lower electronic states, in the DFT code, 5 runs (228 atoms): 33 to 78 s each on one H100.", "RPBE single point, with a search for lower electronic states, in the DFT code, 5 runs (228 atoms): 33 to 98 s each on one H100."]}